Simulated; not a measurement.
{"formula": "Li2CaNpF8", "space_group": "C2", "property": "electric field gradients and quadrupole couplings", "method": {"name": "r²SCAN+U (U = 1 eV on Np)", "program": "dft", "known_error": "In our tests on 74 crystals, none a known magnet or with a U, 83 quadrupole couplings lay typically 10% from the measured ones, but small ones can be far off, and in four salts with nearly degenerate d orbitals Fe's Mössbauer splittings were mostly 1.6 to 3 times too large."}, "notes": ["The gradients are for atoms at rest. Vzz is the tensor's principal value of largest size. A coupling is the size of eQVzz/h, for the isotope's tabulated quadrupole moment Q (Stone, IAEA, INDC(NDS)-0833, 2021). A site's number counts its element's sites in the structure's order.", "Spin–orbit coupling is left out, which can move the gradients at and beside Np. In our tests it moved some heavy elements' by next to nothing, and Bi's in Bi₂Se₃ by over half.", "The gradients are those of the magnetic state, whose order, uneven filling of the orbitals or slight distortion can give a site a gradient or an asymmetry that the structure's symmetry forbids. Where it makes a site's atoms differ, the largest is given. An NQR line leaves out the hyperfine field of that order, which would split it.", "The remaining notes are on the crystal's structure and ground state.", "The ground state's moments on neptunium are the spins alone, without the orbital moments that spin–orbit coupling brings. The real moments on neptunium, and their order, may be quite different, or they may vanish.", "With spin–orbit coupling a gap in r²SCAN+U is usually too narrow, so it needn't be nearer the real one than the gap without.", "r²SCAN+U can choose the wrong magnetic order, or give one to a crystal that really has none."], "caution": "Some of these results are doubtful; see the notes after them.", "values": {"sites": {"Li1": {"Vzz_1e21_V_per_m2": 0.081, "asymmetry": 0.92, "Vzz_axis": "along b", "isotope": "7Li", "quadrupole_coupling_size_MHz": 0.078, "highest_NQR_line_MHz": 0.044}, "Li2": {"Vzz_1e21_V_per_m2": 0.1, "asymmetry": 0.42, "Vzz_axis": "along b", "isotope": "7Li", "quadrupole_coupling_size_MHz": 0.096, "highest_NQR_line_MHz": 0.05}, "Ca": {"Vzz_1e21_V_per_m2": -0.97, "asymmetry": 0.38, "isotope": "43Ca", "quadrupole_coupling_size_MHz": 0.958, "highest_NQR_line_MHz": 0.202}, "Np": {"Vzz_1e21_V_per_m2": null}, "F1": {"Vzz_1e21_V_per_m2": 3.74, "asymmetry": 0.84}, "F2": {"Vzz_1e21_V_per_m2": 3.11, "asymmetry": 0.97}, "F3": {"Vzz_1e21_V_per_m2": 3.8, "asymmetry": 0.78}, "F4": {"Vzz_1e21_V_per_m2": 2.87, "asymmetry": 0.97}}}, "structure": {"cell": {"a": 7.287, "b": 10.956, "c": 5.158, "beta": 134.06}, "sites": [["Li", "2a", 0, 0, 0], ["Li", "2b", 0, 0.2338, 0.5], ["Ca", "2a", 0, 0.4923, 0], ["Np", "2b", 0, 0.7459, 0.5], ["F", "4c", 0.153, 0.9067, 0.8794], ["F", "4c", 0.1616, 0.3189, 0.3847], ["F", "4c", 0.2236, 0.5785, 0.5612], ["F", "4c", 0.2242, 0.6609, 0.0515]], "relaxed_in": "r²SCAN+U (U = 1 eV on Np)", "starting_structure": "a calculated one from the Alexandria database"}, "ground_state": {"method": "r²SCAN+U", "program": "dft", "energy_above_hull_meV_per_atom": 0, "magnetic_order": "ferromagnetic", "kind_of_order_is_decided_in_this_method": false}, "notes_on_the_results": {"notes": ["In 10²¹ V/m², Vzz comes out as −20.4 (asymmetry 0.36) at Np. That isn't given as a value, since the f shell may be partly filled, and this calculation can't be relied on for which of its orbitals are filled.", "Where the asymmetry is near 1, Vzz's sign and axis say little.", "The remaining notes are on the crystal's structure and ground state.", "The magnetic order is undecided, since the lowest states are too close to rank with confidence.", "The electrons with a U may settle in several states, and this is the lowest that a search found in this cell. An order of f orbitals can distort a crystal far more here than it really does."]}, "run_times": {"this_property": ["r²SCAN+U single point with electric field gradients (12 atoms, 256 k-points, spin-polarised): 40 s on 16 vCPUs (Intel Xeon)."]}}